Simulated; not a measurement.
{"formula": "C4H12O10Sr", "space_group": "P-1", "property": "spin–orbit splittings at the band edges", "method": {"name": "r²SCAN with spin–orbit coupling", "program": "dft", "known_error": "In our tests on 11 semiconductors with no atom heavier than tellurium, r²SCAN's split-off energies were typically 5% under the measured ones (in Carrier and Wei, arXiv:cond-mat/0403409), while its gaps are usually too narrow, and its spin splittings have had only one test against measurement (Sakano et al., arXiv:1205.3005)."}, "notes": ["The bands, and so the gap, were made self-consistent with spin–orbit coupling, with no atom moved.", "The crystal has an inversion, which with time reversal keeps every level twofold, so no band's spins are split.", "Coordinates of k are in the reciprocal axes of the conventional cell.", "The remaining notes are on the crystal's structure and ground state.", "The gap in r²SCAN+rVV10 is typically 20 to 30% too narrow, by our tests."], "structure": {"cell": {"a": 6.244, "b": 8.421, "c": 10.256, "alpha": 95.89, "beta": 105.22, "gamma": 107.09}, "sites": [["Sr", "2i", 0.1523, 0.2936, 0.2244], ["H", "2i", 0.0357, 0.2588, 0.7923], ["H", "2i", 0.1933, 0.5127, 0.9315], ["H", "2i", 0.244, 0.7783, 0.0521], ["H", "2i", 0.2034, 0.9467, 0.0513], ["H", "2i", 0.2163, 0.8681, 0.6334], ["H", "2i", 0.2883, 1.0181, 0.7618], ["H", "2i", 0.267, 0.2696, 0.6247], ["H", "2i", 0.2484, 0.0124, 0.4134], ["H", "2i", 0.3195, 0.5301, 0.5706], ["H", "2i", 0.4138, 0.1885, 0.0248], ["H", "2i", 0.4838, 0.1602, 0.4486], ["H", "2i", 0.5313, 0.1521, 0.1684], ["C", "2i", 0.0826, 0.3702, 0.7455], ["C", "2i", 0.1167, 0.6545, 0.3856], ["C", "2i", 0.3099, 0.3789, 0.7069], ["C", "2i", 0.4864, 0.3605, 0.8336], ["O", "2i", 0.1167, 0.8237, 0.0215], ["O", "2i", 0.1154, 0.5192, 0.8359], ["O", "2i", 0.1804, 0.5296, 0.411], ["O", "2i", 0.2041, 0.8002, 0.4619], ["O", "2i", 0.2202, 0.8944, 0.7294], ["O", "2i", 0.3141, 0.1297, 0.4045], ["O", "2i", 0.3394, 0.5131, 0.099], ["O", "2i", 0.3798, 0.1484, 0.1062], ["O", "2i", 0.4057, 0.5326, 0.6674], ["O", "2i", 0.4419, 0.2155, 0.8652]], "relaxed_in": "r²SCAN+rVV10", "starting_structure": "a measured one from the Crystallography Open Database"}, "values": {"r²SCAN_gap_without_the_coupling_eV": 4.86, "r²SCAN_gap_with_the_coupling_eV": 4.86, "valence_top_at": "zone-boundary point k = (0, 0.5, 0)", "conduction_bottom_at": "zone-boundary point k = (0.5, 0, −0.5)", "valence_spin_splitting_meV": 0, "valence_spin_splitting_coefficient_α_eV_Å": 0, "conduction_spin_splitting_meV": 0, "conduction_spin_splitting_coefficient_α_eV_Å": 0}, "ground_state": {"method": "r²SCAN+rVV10", "program": "dft", "energy_above_hull_meV_per_atom": 74, "magnetic_order": "none"}, "notes_on_the_results": {"notes": ["Without the coupling, neither edge is a threefold level that lies clear of the other bands, so no split-off energy is given."]}, "run_times": {"this_property": ["r²SCAN single point, 2 runs (54 atoms): 12 s (24 k-points) and 21 s (90 k-points) on 16 vCPUs (AMD EPYC).", "r²SCAN single point with band energies, 3 runs (54 atoms, 24 k-points): from 11 s (bands at 15 k-points) to 28 s (bands at 86 k-points) on 16 vCPUs (AMD EPYC), summing to 63 s.", "r²SCAN+SOC single point with band energies (54 atoms, 24 k-points, with a search for the band edges over many further k-points): 30 s on 16 vCPUs (AMD EPYC).", "Together these used 34 vCPU-minutes."]}}